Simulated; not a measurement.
{"formula": "PdPt6Cu5", "space_group": "P2/m", "property": "Bader charges", "method": {"name": "r²SCAN, with Bader's analysis of the density", "program": "our DFT code", "known_error": "In our tests on over 100 crystals, our DFT code's and VASP's mean charges of an element differed by 0.01 e in the median, and by about 0.3 e at most, in perchlorates, where our DFT code's match a calculation with all the electrons."}, "notes": ["A Bader charge is not an oxidation state: in a salt it's usually smaller, and in an alloy it also counts how the atoms share the space.", "Our own script averages the atoms' charges, and gives any maximum of the density on a bond between two like atoms of a non-metal or metalloid to those atoms.", "Electrons between the atoms, as in an electride, count as an atom's unless the density has a maximum there.", "The values leave out spin–orbit coupling."], "values": {"mean_charges_e": {"Pd": 0.08, "Pt": -0.36, "Cu": 0.42}, "mean_basin_volumes_Å3": {"Pd": 13.8, "Pt": 16.8, "Cu": 10.2}}, "structure": {"cell": {"a": 4.612, "b": 5.449, "c": 6.596, "beta": 92.13}, "sites": [["Pd", "1a", 0, 0, 0], ["Pt", "2j", 0.5, 0.2546, 0], ["Pt", "4o", 0.1764, 0.2519, 0.3391], ["Cu", "1b", 0, 0.5, 0], ["Cu", "2m", 0.3288, 0, 0.6673], ["Cu", "2n", 0.3261, 0.5, 0.6684]], "relaxed_in": "r²SCAN", "starting_structure": "a calculated one from the Alexandria database"}, "ground_state": {"method": "r²SCAN", "program": "our DFT code", "energy_above_hull_meV_per_atom": 35, "magnetic_order": "none"}, "run_times": {"this_property": ["Our DFT code, r²SCAN single point with Bader charges (12 atoms, 560 k-points): 19 s on 16 vCPUs (AMD EPYC)."]}}